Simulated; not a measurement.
{"material": "amorphous Si₆₈P₂₀K₁₂ oxide", "family": "silicate glasses and oxynitrides", "design": {"base": "Si", "second": "P", "second_percent": 20, "third": "K", "third_percent": 12, "fourth": null, "fourth_percent": 0, "nitrogen": 0}, "nominal_atomic_percent": {"K": 4.11, "O": 65.75, "P": 6.85, "Si": 23.29}, "method": "One cell of this glass, which learned potentials quenched from the melt and DFT then relaxed. One cell's values scatter about the glass's. Springs kept the hot anions from pairing. So fast a quench leaves more disorder than a real glass has, and the composition may really crystallise or unmix. VASP then calculated the cells in r²SCAN+rVV10 at one k-point, without spin. A learned potential proposes how the ions follow a strain or a field, and directions in which it slides are pinned. That can leave one cell's modulus a fifth too high. The moduli are Voigt's averages, an upper bound. Neighbours are counted within 1.32 times the cation's usual distance to its three nearest anions, and their means are over the cations. The mean bond length averages each kind of bond's median. The formation energy is from the elements' crystals and molecules, with no correction. The electrons' responses are plain r²SCAN's. The spectrum is of independent electrons on a finer mesh, with the empty bands raised by HSE06's shift. Tauc's line is fitted where α is 30,000 to 200,000 per cm, and no gap is given where it ends well below the cells' lowest transitions. The index is at 633 nm, from ε∞ in a finite field, with that spectrum's dispersion.", "check_against_measurements": {"summary": "Against measurements on dense films and bulk glasses of oxides and oxynitrides, this method's mean error, and its root-mean-square error in a change, were: density 1% low and 5% (45 cases); Young's modulus 18% low and 21% (29 cases); index 1% high and 3% (34 cases); dielectric constant κ 3% low and 37% (76 cases); Tauc gap 13% low and 23% (31 cases, and 1 with no value). Over amorphous materials of all sorts, they were 1% high and 2% for 50 bond lengths, and 1% high and 13% for 53 coordination numbers. No formation energy or thermal conductivity was compared.", "properties": {"density": {"bar": "met", "least_change_taken_as_resolved": "12%"}, "Young's modulus": {"bar": "missed, with an error in a change of 21% (23% among films), against a bar of 11% and 64% for predicting no change", "least_change_taken_as_resolved": "26%"}, "refractive index": {"bar": "missed, with an error in a change of 4.1% among films, against a bar of 3.5% and 19% for predicting no change", "least_change_taken_as_resolved": "7%"}, "dielectric constant κ": {"bar": "missed, with an error in a change of 37% (45% among films), against a bar of 15% and 90% for predicting no change", "least_change_taken_as_resolved": "57%"}, "Tauc gap": {"bar": "missed, with an error in a change of 23%, against a bar of 9% and 39% for predicting no change", "least_change_taken_as_resolved": "26%"}, "mean bond length": {"bar": "missed, with an error in a change of 2.7% among films, against a bar of 2% and 22% for predicting no change", "least_change_taken_as_resolved": "4%"}, "mean coordination number": {"bar": "missed, with an error in a change of 13% (15% among films), against a bar of 10% and 69% for predicting no change", "least_change_taken_as_resolved": "17%"}}}, "atoms_in_the_cell": {"K": 5, "O": 66, "P": 7, "Si": 23}, "density_g_per_cm3": 2.273, "youngs_modulus_gpa": 38.151, "mean_coordination": 4.6, "mean_bond_length_angstrom": 1.945, "formation_energy_ev_per_atom": -2.783, "static_dielectric_constant": 4.595, "refractive_index": 1.467, "tauc_gap_ev": 7.312, "bulk_modulus_gpa": 21.688, "shear_modulus_gpa": 15.806, "electronic_dielectric_constant": 2.127, "hse06_gap_between_levels_at_gamma_ev": 5.701, "failures": [], "structure_from_the_learned_potential": {"cubic_cell_side_angstrom": 11.58, "positions_angstrom": {"K": [[5.306, 3.958, 11.437], [1.168, 7.921, 5.026], [0.89, 8.829, 8.681], [10.458, 2.475, 11.03], [0.551, 4.01, 6.054]], "O": [[6.807, 1.633, 4.254], [9.295, 10.064, 6.664], [11.315, 6.739, 11.081], [7.79, 3.492, 0.097], [7.482, 9.819, 9.768], [11.332, 6.569, 6.739], [1.449, 4.533, 10.897], [9.927, 7.363, 8.914], [0.394, 10.828, 4.458], [4.238, 1.601, 4.238], [5.742, 10.474, 7.93], [9.119, 5.238, 7.526], [8.532, 3.026, 8.857], [10.146, 6.777, 1.864], [4.944, 10.604, 1.622], [3.202, 4.516, 1.184], [1.133, 2.98, 1.168], [8.64, 10.525, 0.478], [11.258, 1.438, 3.054], [2.701, 5.406, 6.493], [8.813, 7.638, 6.619], [8.863, 0.953, 7.337], [7.921, 5.625, 1.495], [11.381, 0.217, 6.815], [0.858, 5.422, 1.531], [8.69, 0.606, 9.971], [1.87, 0.247, 10.268], [8.792, 7.274, 11.394], [5.664, 10.91, 4.751], [9.644, 0.405, 4.859], [2.894, 7.212, 8.375], [1.986, 10.238, 0.577], [0.61, 0.713, 0.823], [5.311, 1.141, 6.524], [5.079, 6.553, 10.294], [2.073, 0.895, 5.538], [10.001, 8.7, 4.623], [10.132, 10.703, 2.574], [3.23, 8.729, 2.288], [4.858, 5.768, 7.745], [7.486, 10.497, 2.945], [3.015, 4.753, 8.956], [2.912, 7.919, 11.359], [9.48, 5.088, 10.095], [4.049, 0.71, 8.855], [5.284, 8.097, 0.822], [0.852, 3.35, 8.761], [5.836, 1.546, 1.8], [0.852, 8.009, 1.516], [8.403, 1.062, 2.068], [9.872, 3.992, 1.504], [4.059, 0.94, 11.568], [6.412, 7.845, 8.415], [4.877, 9.177, 10.045], [1.76, 9.962, 6.582], [7.98, 8.069, 2.092], [7.007, 5.263, 9.104], [5.587, 8.728, 3.416], [2.909, 2.684, 10.161], [7.58, 3.473, 2.58], [7.517, 9.09, 5.215], [6.568, 1.321, 8.702], [11.449, 10.452, 10.775], [6.442, 0.083, 11.281], [1.788, 2.746, 3.592], [2.275, 0.612, 2.75]], "P": [[1.978, 3.804, 9.581], [1.781, 4.345, 0.89], [0.966, 11.18, 11.424], [8.406, 4.06, 1.335], [8.66, 7.011, 1.374], [3.26, 5.92, 7.754], [9.001, 8.853, 5.678]], "Si": [[6.609, 9.791, 4.076], [8.674, 11.026, 2.009], [3.253, 1.079, 10.191], [2.214, 8.704, 1.037], [5.323, 0.363, 0.821], [5.866, 6.383, 8.859], [5.512, 0.924, 4.939], [9.929, 6.673, 7.377], [4.504, 7.907, 10.989], [5.393, 0.48, 7.976], [9.825, 0.033, 6.428], [2.643, 1.468, 4.127], [11.569, 6.725, 1.093], [1.098, 11.193, 5.921], [7.841, 11.036, 10.77], [9.882, 6.639, 10.336], [8.491, 4.627, 8.879], [1.102, 1.715, 2.296], [8.169, 1.472, 8.688], [7.165, 1.902, 2.695], [6.133, 9.332, 9.01], [4.812, 9.042, 2.053], [10.783, 0.048, 3.729]]}}, "structure_relaxed_by_dft": {"cubic_cell_side_angstrom": 11.559, "positions_angstrom": {"K": [[5.289, 3.937, 11.41], [1.194, 7.933, 5.034], [0.904, 8.797, 8.692], [10.462, 2.476, 10.993], [0.529, 4.011, 6.001]], "O": [[6.817, 1.634, 4.242], [9.32, 10.011, 6.683], [11.294, 6.764, 11.058], [7.779, 3.485, 0.077], [7.477, 9.783, 9.729], [11.333, 6.585, 6.744], [1.382, 4.496, 10.877], [9.886, 7.368, 8.891], [0.411, 10.799, 4.473], [4.24, 1.633, 4.228], [5.724, 10.452, 7.901], [9.123, 5.221, 7.515], [8.534, 3.01, 8.843], [10.111, 6.766, 1.854], [4.928, 10.585, 1.614], [3.182, 4.528, 1.136], [1.132, 2.979, 1.185], [8.628, 10.47, 0.476], [11.229, 1.421, 3.062], [2.673, 5.386, 6.5], [8.793, 7.602, 6.582], [8.834, 0.924, 7.327], [7.905, 5.611, 1.468], [11.37, 0.228, 6.813], [0.842, 5.419, 1.52], [8.687, 0.591, 9.962], [1.855, 0.247, 10.259], [8.764, 7.271, 11.37], [5.642, 10.908, 4.736], [9.618, 0.356, 4.859], [2.94, 7.235, 8.32], [1.978, 10.226, 0.578], [0.603, 0.717, 0.825], [5.32, 1.159, 6.513], [5.071, 6.532, 10.279], [2.09, 0.897, 5.538], [9.969, 8.695, 4.603], [10.137, 10.659, 2.564], [3.222, 8.717, 2.3], [4.839, 5.705, 7.746], [7.484, 10.478, 2.95], [2.953, 4.807, 8.981], [2.899, 7.899, 11.348], [9.482, 5.085, 10.081], [4.029, 0.706, 8.83], [5.273, 8.074, 0.829], [0.822, 3.365, 8.714], [5.842, 1.537, 1.788], [0.842, 8.011, 1.534], [8.411, 1.046, 2.051], [9.86, 3.994, 1.477], [4.061, 0.966, 11.532], [6.382, 7.817, 8.375], [4.871, 9.157, 10.029], [1.786, 9.951, 6.606], [7.943, 8.048, 2.087], [7.007, 5.249, 9.09], [5.585, 8.713, 3.423], [2.871, 2.689, 10.106], [7.585, 3.465, 2.556], [7.508, 9.116, 5.241], [6.554, 1.308, 8.707], [11.41, 10.433, 10.775], [6.431, 0.054, 11.249], [1.77, 2.748, 3.605], [2.281, 0.62, 2.745]], "P": [[1.936, 3.812, 9.549], [1.759, 4.342, 0.878], [0.952, 11.161, 11.411], [8.395, 4.053, 1.312], [8.628, 7.001, 1.366], [3.251, 5.913, 7.742], [8.987, 8.834, 5.674]], "Si": [[6.598, 9.784, 4.081], [8.675, 10.983, 2.002], [3.232, 1.087, 10.163], [2.209, 8.696, 1.046], [5.315, 0.36, 0.806], [5.851, 6.355, 8.839], [5.509, 0.944, 4.927], [9.915, 6.663, 7.362], [4.494, 7.887, 10.974], [5.379, 0.48, 7.96], [9.817, 0.01, 6.434], [2.646, 1.476, 4.123], [11.539, 6.732, 1.095], [1.118, 11.177, 5.935], [7.836, 10.989, 10.746], [9.861, 6.644, 10.314], [8.491, 4.611, 8.869], [1.092, 1.714, 2.303], [8.155, 1.457, 8.683], [7.173, 1.891, 2.68], [6.117, 9.306, 8.979], [4.807, 9.024, 2.06], [10.772, 0.02, 3.732]]}}, "run_times": ["melt and quench on the learned potential PET-MAD-S 1.6 (with VASP's single points, to correct its pressure), 6 runs (98 to 101 atoms): 6,813 to 8,346 s each on 4 vCPUs (AMD EPYC).", "r²SCAN+rVV10 relaxation in VASP, 6 runs (98 to 101 atoms): 512 to 1,119 s each on 16 vCPUs (AMD EPYC, Intel Xeon).", "r²SCAN response to a field in VASP, 4 runs (99 to 101 atoms): 1,194 to 1,606 s each on 16 vCPUs (AMD EPYC).", "r²SCAN response to a field in VASP (again, by damped steps, as the Born charges had missed their sum rule), 2 runs (101 atoms): 2,763 to 2,822 s each on 16 vCPUs (AMD EPYC).", "r²SCAN+rVV10 force constants in VASP, 4 runs (99 to 101 atoms): 405 to 553 s each on 16 vCPUs (AMD EPYC, Intel Xeon).", "r²SCAN+rVV10 elastic constants in VASP, 6 runs (98 to 101 atoms): 790 to 1,320 s each on 16 vCPUs (AMD EPYC, Intel Xeon).", "HSE06 levels in VASP, 4 runs (99 to 101 atoms): 185 to 266 s each on 16 vCPUs (AMD EPYC, Intel Xeon).", "r²SCAN optical spectrum in VASP, 4 runs (99 to 101 atoms): 364 to 805 s each on 16 vCPUs (AMD EPYC, Intel Xeon)."]}